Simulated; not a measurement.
{"stack_from_the_bottom_up": "Al3Zr(114) | 4 atomic planes of Ru(0001) | Al3Zr(114)", "subject": "The electrical resistance and the adhesion of a thin crystalline layer between two conductors, as at the floor of a via in a chip's wiring.", "series": ["Conductors on both sides of 4 atomic planes of Ru(0001) (what changes is the conductor, and with it the match of the lattices)", "Liners between two crystals of Al3Zr(114) (what changes is the liner, which is one sheet, a film of about 1 nm, or a few such films)"], "method": {"structure": "Plane-wave PAW r²SCAN in our DFT code, at 0 K, with a smooth cutoff centred on 450 eV and no spin–orbit coupling. The slab has 232 atoms and 115 Å², with vacuum beyond it and a dipole correction. Its crystals share one plane lattice, at which each bulk was relaxed along the normal. Each lead's outer planes keep that bulk's spacing, and the upper ones move as one block. The rest was relaxed with 8 k-points in the plane and 0.2 eV of Gaussian smearing, without spin.", "search": "The learned potentials PET-MAD-XS and PET-MAD proposed forms, in 720 relaxations and short anneals. Those varied each crystal's translation and twin, and the number of each lead's atoms at its face (by whole formula units), which come from or go to its bulk. The first, independent searches ended 0.00 and 0.01 J/m² over PET-MAD's lowest, and others went on from their forms, so a lower one may well exist. r²SCAN relaxed 4 forms, and the lowest that kept both leads' crystals whole is given. The faces, their terminations and orientation, and the repeat were chosen, and not searched. The interfaces were kept sharp, so mixing and reaction weren't tried.", "resistance": "Landauer transmission at zero bias between two semi-infinite perfect crystals, from plane-wave PAW DFT in our DFT code, in r²SCAN, PBEsol and LAK (the meta-GGA of Lebeda, Aschebrock and Kümmel), all on one structure. The junction's potential comes from a slab of 360 atoms, with about 15 Å or more of each crystal, k-points that span 38 Å or more, a Gaussian smearing of 0.1 eV and no search for lower electronic states. Each crystal's potential comes from a bulk run of its own. The plane waves fade out smoothly around 450 eV in r²SCAN, 360 eV in PBEsol and 570 eV in LAK. The conductance per area, G, is averaged over the electrons' energies at 300 K, with the atoms at rest, and is summed over 56 inequivalent k-points in r²SCAN, on a fixed mesh of 18×6. With G₁ and G₂ the perfect crystals' ballistic conductances, the specific resistance is 1/G − (1/G₁ + 1/G₂)/2, a formula that takes the arriving electrons' directions to be randomised. 1 fΩ m² is 10⁻¹⁵ Ω m².", "adhesion": "The work of adhesion parts two materials. A bare lead is left with a perfect, pure face, for which any atoms come from or go to its bulk, and a film stays on its other side. The stack has the same layers from both ends, so only its upper side was parted. Each half keeps the stack's plane lattice, and was shaken and relaxed by r²SCAN, with no search for reconstructions. The energies are single points with 16 k-points and 0.15 eV of smearing, extrapolated to none, each with a search for lower electronic states, which tries other magnetic orders in r²SCAN only. PBEsol and RPBE use r²SCAN's structures, scaled evenly to their own mean volume of the two leads."}, "checks_and_errors": {"resistance": "This method missed its lab check. On sharp joins of 27 pairs of elemental metals, the main method differed from the resistances measured in cold, mostly sputtered multilayers by a factor of 1.8 on average, with 16 too high, and several off by over threefold. A magnet counted by a quarter of the sum of its two spins' resistances. Without the 4 pairs that mix most in those samples the mean factor was 1.6. Where two pairs' measurements differ by over 75%, it ordered them rightly 83% of the time. Through a layer of h-BN it was many orders of magnitude under the one measurement, whose transferred sheet may not have been in clean contact. We found no usable measurement for a conducting liner, a residue or a compound's join. As a second code, SIESTA with TBtrans repeated 88 of our smaller junctions in PBEsol, on the same structures and by the same formula. Of those, 53 had a liner or residue, and 81 were drawn at random. It gave no result on 2 more. It hadn't finished 2 more. Our DFT code's whole resistance differed from SIESTA's by a median 1.9%, and by at most 17%.", "adhesion": "Works of adhesion missed our lab check, on 12 similar pairs, nearly all with Cu. Clean cells at 0 K differed from the measurements, most of which were made hot, by 99% of their size on average (10 too high).", "our_tests_of_these_stacks": "In 12 stacks, longer leads with refined k-points moved the resistance by under 4%, but by 9% through graphene. In eight, denser k-points moved the work by under 1%. Relaxing 4 Å more of each lead moved the work by up to 3%, and the resistance by up to 4% in six joins and by 5, 9 and 21% through three crystalline films. In 11 such stacks drawn at random, a search of twice the effort from another seed found a form over 0.01 J/m² lower once, by 0.08 J/m². The match matters more: Mo(001) | TiN(001) | Mo(001) had about three times the resistance and twice the adhesion with Mo[100] along TiN[110], atom for atom, as with their cube axes aligned, at 8:9 cells. ", "limits": "The film has no vacancies or grain boundaries, and its atoms are at rest, so it lacks a real film's own resistivity, and its resistance needn't rise with its thickness. A real liner is often amorphous, off its formula or oxidised. A small repeat has no widely spaced misfit dislocations, and fixes the crystals' orientation and strain."}, "layers_in_r²SCAN": {"lower Al3Zr": {"crystal": "D023", "surface_cells": 2, "principal_strains_in_the_plane_percent": [1.8, -2.9], "strain_along_the_normal_percent": 0.1}, "Ru": {"crystal": "hcp", "surface_cells": 18, "principal_strains_in_the_plane_percent": [3.0, -1.8], "height_from_its_lowest_atom_to_its_highest_A": 6.59, "mean_and_largest_distance_of_an_atom_from_its_crystal's_site_A": [0.1, 0.19], "least_angle_between_its_closest_rows_and_those_of_the_crystal_below_deg": 0}, "upper Al3Zr": {"crystal": "D023", "surface_cells": 2, "principal_strains_in_the_plane_percent": [1.8, -2.9], "strain_along_the_normal_percent": 0.1, "least_angle_between_its_closest_rows_and_those_of_the_crystal_below_deg": 0, "orientation": "the lower lead's"}, "atoms_added_to_the_lower_and_the_upper_lead's_perfect_face": [0, 0]}, "resistance": {"by_method": {"r²SCAN": {"specific_resistance_fOhm_m2": 3.12, "conductance_per_fOhm_m2": 0.1773, "perfect_crystal's_ballistic_conductance_per_fOhm_m2": 0.396, "percent_of_channels_reflected": 55.3, "change_in_the_resistance_on_every_other_k_point_percent": 1.1}, "PBEsol": {"specific_resistance_fOhm_m2": 3.1, "conductance_per_fOhm_m2": 0.1787, "perfect_crystal's_ballistic_conductance_per_fOhm_m2": 0.4, "percent_of_channels_reflected": 55.4, "change_in_the_resistance_on_every_other_k_point_percent": 1.0}, "LAK": {"specific_resistance_fOhm_m2": 3.1, "conductance_per_fOhm_m2": 0.1776, "perfect_crystal's_ballistic_conductance_per_fOhm_m2": 0.395, "percent_of_channels_reflected": 55.0, "change_in_the_resistance_on_every_other_k_point_percent": 1.0}}, "range_across_methods_as_percent_of_their_mean": 0.7, "what_it_adds_to_a_via_of_10_by_10_nm_in_r²SCAN_ohm": 31.2}, "adhesion": {"Ru | upper Al3Zr": {"work_of_adhesion_J_m2": {"r²SCAN": 4.26, "PBEsol": 4.49, "RPBE": 3.64}, "work_functions_of_the_parted_faces_in_r²SCAN_eV": {"lower half": 4.98, "upper half": 4.26}}}, "with_copper_for_comparison": {"Cu(111) | 4 atomic planes of Ru(0001) | Cu(111)": {"specific_resistance_fOhm_m2": {"r²SCAN": 1.09, "PBEsol": 1.11, "LAK": 1.06}, "work_of_adhesion_J_m2": {"r²SCAN": 3.29, "PBEsol": 3.53, "RPBE": 2.54}}}, "bonds_and_charges_in_r²SCAN": {"lower Al3Zr | Ru": {"spacing_of_the_two_first_layers_A": 2.17, "their_ranges_of_heights_A": [0.31, 0.25], "pairs_of_the_two_materials": {"Al-Ru": {"shortest_A": 2.52, "within_3.19_A": {"per_nm2": 32.1, "mean_A": 2.69}}, "Zr-Ru": {"shortest_A": 2.69, "within_3.48_A": {"per_nm2": 12.1, "mean_A": 2.91}}}, "atoms_at_the_interface": {"lower Al3Zr": {"Zr": {"atoms": 4, "mean_bader_charge_e": 1.08}, "Al": {"atoms": 12, "mean_bader_charge_e": 0.71}}, "Ru": {"Ru": {"atoms": 18, "mean_bader_charge_e": -0.71}}}}, "Ru | upper Al3Zr": {"spacing_of_the_two_first_layers_A": 2.17, "their_ranges_of_heights_A": [0.25, 0.31], "pairs_of_the_two_materials": {"Ru-Al": {"shortest_A": 2.52, "within_3.19_A": {"per_nm2": 32.1, "mean_A": 2.69}}, "Ru-Zr": {"shortest_A": 2.69, "within_3.48_A": {"per_nm2": 12.1, "mean_A": 2.91}}}, "atoms_at_the_interface": {"Ru": {"Ru": {"atoms": 18, "mean_bader_charge_e": -0.71}}, "upper Al3Zr": {"Zr": {"atoms": 4, "mean_bader_charge_e": 1.08}, "Al": {"atoms": 12, "mean_bader_charge_e": 0.71}}}}, "the leads' deeper relaxed planes": {"lower Al3Zr": {"Zr": {"atoms": 8, "mean_bader_charge_e": 0.82}, "Al": {"atoms": 24, "mean_bader_charge_e": -0.29}}, "upper Al3Zr": {"Zr": {"atoms": 8, "mean_bader_charge_e": 0.82}, "Al": {"atoms": 24, "mean_bader_charge_e": -0.29}}}, "net_bader_charge_e_per_nm2": {"lower Al3Zr": 10.8, "Ru": -21.5, "upper Al3Zr": 10.8}}, "structure": {"about": "The relaxed slab. Its first 32 atoms and its next 32 are perfect crystal, which the lower and the upper lead continue.", "cell_A": [[5.5338, 0.0, 0.0], [-0.6761, 20.8438, 0.0], [0.0, 0.0, 44.0]], "atoms_A": [["Zr", -0.264, 9.189, 8.979], ["Zr", 2.165, 19.611, 8.979], ["Al", 2.323, 14.486, 8.927], ["Al", -0.105, 4.064, 8.927], ["Al", 1.03, 11.882, 8.921], ["Al", 4.135, 1.46, 8.921], ["Al", 3.795, 11.883, 8.926], ["Al", 1.366, 1.461, 8.926], ["Al", 1.198, 6.671, 8.923], ["Al", 3.627, 17.093, 8.923], ["Al", 3.965, 6.671, 8.923], ["Al", 0.86, 17.093, 8.923], ["Al", 2.502, 9.279, 8.92], ["Al", -0.603, 19.701, 8.92], ["Zr", -0.445, 14.576, 8.868], ["Zr", 2.66, 4.154, 8.868], ["Zr", 2.562, 7.623, 6.611], ["Zr", -0.543, 18.045, 6.611], ["Al", -0.385, 12.919, 6.559], ["Al", 2.72, 2.498, 6.559], ["Al", 3.855, 10.315, 6.553], ["Al", 0.75, 20.737, 6.553], ["Al", 1.087, 10.317, 6.558], ["Al", 3.516, 20.739, 6.558], ["Al", 4.024, 5.105, 6.555], ["Al", 0.919, 15.527, 6.555], ["Al", 1.257, 5.105, 6.555], ["Al", 3.686, 15.527, 6.555], ["Al", -0.207, 7.713, 6.552], ["Al", 2.222, 18.135, 6.552], ["Zr", 2.38, 13.01, 6.5], ["Zr", -0.048, 2.588, 6.5], ["Zr", 3.611, 19.029, 33.841], ["Zr", 1.182, 8.607, 33.841], ["Al", 1.024, 13.732, 33.893], ["Al", 4.129, 3.31, 33.893], ["Al", 2.487, 11.124, 33.897], ["Al", 0.059, 0.702, 33.897], ["Al", -0.279, 11.124, 33.897], ["Al", 2.825, 0.702, 33.897], ["Al", 2.318, 16.336, 33.899], ["Al", -0.111, 5.914, 33.899], ["Al", -0.448, 16.334, 33.894], ["Al", 2.657, 5.912, 33.894], ["Al", 0.846, 18.938, 33.9], ["Al", 3.951, 8.516, 33.9], ["Zr", 3.793, 13.642, 33.952], ["Zr", 1.364, 3.22, 33.952], ["Zr", 0.786, 20.595, 36.209], ["Zr", 3.891, 10.173, 36.209], ["Al", 3.732, 15.298, 36.261], ["Al", 1.304, 4.876, 36.261], ["Al", -0.338, 12.69, 36.265], ["Al", 2.767, 2.268, 36.265], ["Al", 2.429, 12.69, 36.265], ["Al", 0.0, 2.268, 36.265], ["Al", -0.508, 17.902, 36.267], ["Al", 2.597, 7.48, 36.267], ["Al", 2.26, 17.9, 36.262], ["Al", -0.168, 7.478, 36.262], ["Al", 3.554, 20.504, 36.268], ["Al", 1.125, 10.082, 36.268], ["Zr", 0.967, 15.208, 36.32], ["Zr", 4.072, 4.786, 36.32], ["Zr", 2.2, 13.944, 16.037], ["Zr", -0.009, 3.508, 15.96], ["Al", -0.593, 19.329, 16.152], ["Al", 2.48, 8.743, 16.145], ["Al", 3.609, 16.659, 16.089], ["Al", 1.325, 6.139, 16.026], ["Al", 0.759, 16.642, 16.076], ["Al", 4.076, 6.127, 16.002], ["Al", 3.631, 11.362, 16.206], ["Al", 1.475, 1.026, 16.128], ["Al", 0.852, 11.393, 16.228], ["Al", 4.204, 1.003, 16.112], ["Al", 4.963, 14.001, 16.206], ["Al", 2.773, 3.549, 16.088], ["Zr", 2.169, 19.275, 15.935], ["Zr", -0.281, 8.76, 15.922], ["Zr", 5.1, 12.334, 13.785], ["Zr", 2.772, 1.924, 13.692], ["Al", 2.195, 17.617, 13.663], ["Al", -0.188, 7.15, 13.649], ["Al", 0.865, 15.031, 13.665], ["Al", 4.072, 4.587, 13.611], ["Al", 3.638, 15.031, 13.69], ["Al", 1.319, 4.598, 13.615], ["Al", 1.083, 9.829, 13.72], ["Al", 3.531, 20.261, 13.686], ["Al", 3.846, 9.819, 13.684], ["Al", 0.759, 20.265, 13.695], ["Al", 2.336, 12.428, 13.664], ["Al", 0.005, 1.996, 13.62], ["Zr", -0.575, 17.742, 13.637], ["Zr", 2.571, 7.306, 13.592], ["Zr", 2.439, 10.753, 11.397], ["Zr", 0.032, 0.323, 11.373], ["Al", -0.515, 16.033, 11.329], ["Al", 2.627, 5.617, 11.294], ["Al", 3.72, 13.461, 11.298], ["Al", 1.336, 3.031, 11.26], ["Al", 0.946, 13.464, 11.29], ["Al", 4.093, 3.04, 11.263], ["Al", 3.915, 8.252, 11.286], ["Al", 0.8, 18.668, 11.298], ["Al", 1.145, 8.255, 11.293], ["Al", 3.568, 18.67, 11.299], ["Al", -0.331, 10.867, 11.29], ["Al", 2.797, 0.436, 11.264], ["Zr", 2.25, 16.166, 11.226], ["Zr", -0.143, 5.742, 11.207], ["Ru", 3.368, 9.767, 18.276], ["Ru", 4.818, 12.072, 18.358], ["Ru", 0.717, 14.331, 18.364], ["Ru", 2.164, 16.616, 18.181], ["Ru", 3.593, 18.899, 18.288], ["Ru", 0.128, 0.388, 18.19], ["Ru", 1.579, 2.718, 18.213], ["Ru", 3.055, 5.087, 18.115], ["Ru", 4.519, 7.423, 18.206], ["Ru", 0.577, 9.785, 18.291], ["Ru", 2.072, 12.071, 18.327], ["Ru", 3.549, 14.344, 18.36], ["Ru", 4.943, 16.614, 18.31], ["Ru", 0.793, 18.897, 18.285], ["Ru", 2.902, 0.373, 18.222], ["Ru", 4.292, 2.701, 18.207], ["Ru", 0.283, 5.108, 18.165], ["Ru", 1.734, 7.432, 18.218], ["Ru", 3.168, 8.137, 20.328], ["Ru", 4.704, 10.467, 20.402], ["Ru", 0.658, 12.772, 20.447], ["Ru", 2.108, 15.082, 20.448], ["Ru", 3.535, 17.37, 20.386], ["Ru", -0.569, 19.695, 20.363], ["Ru", 1.523, 1.149, 20.294], ["Ru", 2.974, 3.486, 20.282], ["Ru", 4.432, 5.804, 20.286], ["Ru", 0.406, 8.135, 20.348], ["Ru", 1.939, 10.459, 20.425], ["Ru", 3.433, 12.781, 20.453], ["Ru", 4.883, 15.098, 20.484], ["Ru", 0.789, 17.375, 20.388], ["Ru", 2.2, 19.692, 20.373], ["Ru", 4.301, 1.154, 20.308], ["Ru", 0.204, 3.492, 20.276], ["Ru", 1.677, 5.811, 20.27], ["Ru", 3.282, 9.661, 22.492], ["Ru", 4.774, 11.987, 22.55], ["Ru", 0.713, 14.306, 22.544], ["Ru", 2.15, 16.644, 22.513], ["Ru", 3.575, 18.95, 22.448], ["Ru", 0.128, 0.424, 22.432], ["Ru", 1.568, 2.7, 22.336], ["Ru", 3.018, 5.017, 22.366], ["Ru", 4.512, 7.339, 22.395], ["Ru", 0.511, 9.663, 22.472], ["Ru", 2.018, 11.994, 22.534], ["Ru", 3.477, 14.312, 22.538], ["Ru", 4.928, 16.649, 22.526], ["Ru", 0.81, 18.947, 22.458], ["Ru", 2.916, 0.429, 22.434], ["Ru", 4.343, 2.716, 22.372], ["Ru", 0.259, 5.026, 22.373], ["Ru", 1.746, 7.331, 22.419], ["Ru", 3.082, 8.031, 24.544], ["Ru", 4.716, 10.366, 24.602], ["Ru", 0.634, 12.69, 24.655], ["Ru", 2.159, 15.098, 24.613], ["Ru", 3.549, 17.425, 24.598], ["Ru", -0.552, 19.745, 24.535], ["Ru", 1.508, 1.185, 24.51], ["Ru", 2.902, 3.455, 24.459], ["Ru", 4.379, 5.727, 24.493], ["Ru", 0.339, 8.013, 24.529], ["Ru", 1.931, 10.375, 24.614], ["Ru", 3.395, 12.711, 24.705], ["Ru", 4.871, 15.08, 24.607], ["Ru", 0.789, 17.41, 24.631], ["Ru", 2.182, 19.743, 24.532], ["Ru", 4.287, 1.183, 24.639], ["Ru", 0.2, 3.468, 24.456], ["Ru", 1.632, 5.726, 24.462], ["Zr", 0.927, 14.288, 26.86], ["Zr", 4.251, 3.852, 26.782], ["Al", 3.972, 9.053, 26.675], ["Al", 0.835, 19.311, 26.668], ["Al", 0.066, 6.403, 26.592], ["Al", 2.248, 16.794, 26.708], ["Al", 2.821, 6.434, 26.614], ["Al", 4.976, 16.771, 26.692], ["Al", 5.127, 11.657, 26.794], ["Al", 2.842, 1.137, 26.731], ["Al", 2.376, 11.669, 26.818], ["Al", 0.158, 1.154, 26.744], ["Al", 3.679, 14.248, 26.732], ["Al", 1.489, 3.795, 26.614], ["Zr", 1.2, 9.037, 26.898], ["Zr", 3.606, 19.365, 26.885], ["Zr", 3.68, 15.872, 29.128], ["Zr", 1.352, 5.463, 29.035], ["Al", 1.106, 10.646, 29.172], ["Al", 4.257, 0.179, 29.157], ["Al", 2.606, 7.977, 29.136], ["Al", -0.517, 18.375, 29.125], ["Al", -0.165, 7.967, 29.1], ["Al", 2.245, 18.379, 29.134], ["Al", 2.38, 13.21, 29.209], ["Al", 0.053, 2.766, 29.155], ["Al", -0.4, 13.198, 29.205], ["Al", 2.814, 2.765, 29.13], ["Al", 0.913, 15.8, 29.2], ["Al", 4.116, 5.368, 29.156], ["Zr", 3.882, 10.49, 29.229], ["Zr", 1.493, 0.055, 29.183], ["Zr", 0.886, 17.473, 31.447], ["Zr", 4.013, 7.043, 31.423], ["Al", 3.826, 12.178, 31.526], ["Al", 1.434, 1.763, 31.491], ["Al", -0.227, 9.541, 31.527], ["Al", 2.208, 19.97, 31.521], ["Al", 2.537, 9.543, 31.534], ["Al", -0.557, 19.971, 31.522], ["Al", -0.418, 14.765, 31.56], ["Al", 2.732, 4.335, 31.522], ["Al", 2.359, 14.756, 31.557], ["Al", -0.028, 4.332, 31.53], ["Al", 3.655, 17.36, 31.557], ["Al", 1.25, 6.929, 31.53], ["Zr", 1.061, 12.054, 31.613], ["Zr", 4.202, 1.63, 31.594]]}, "run_times": ["r²SCAN relaxation of a bulk crystal, in our DFT code (8 atoms): 35 s on 16 vCPUs (AMD EPYC).", "r²SCAN relaxation of a bulk crystal, in our DFT code (2 atoms): 7 s on 8 vCPUs (AMD EPYC).", "r²SCAN relaxation of the bulk crystals on their common plane lattice, in our DFT code (8 atoms): 627 s on 16 vCPUs (Intel Xeon).", "search for the stack's forms with the learned potentials PET-MAD-XS and PET-MAD, 4 runs (232 atoms): 749 to 1,275 s each on 16 vCPUs (AMD EPYC, Intel Xeon).", "r²SCAN relaxation of the stack, in our DFT code, 4 runs (232 atoms): 25 to 74 s each on one H100.", "r²SCAN single point, in our DFT code, 2 runs (152 to 232 atoms): 136 to 232 s each on one H100.", "r²SCAN relaxation of one of the parted halves, in our DFT code (152 atoms): 18 s on one H100.", "PBEsol relaxation of a bulk crystal, in our DFT code (8 atoms): 45 s on 16 vCPUs (AMD EPYC).", "PBEsol single point, in our DFT code, 2 runs (152 to 232 atoms): 44 to 56 s each on one H100.", "RPBE relaxation of a bulk crystal, in our DFT code (8 atoms): 52 s on 16 vCPUs (Intel Xeon).", "RPBE single point, in our DFT code, 2 runs (152 to 232 atoms): 48 to 61 s each on one H100.", "r²SCAN relaxation of one of the parted halves, in our DFT code (80 atoms): 66 s on 16 vCPUs (AMD EPYC 9R45).", "r²SCAN single point, in our DFT code (80 atoms): 1,089 s on 16 vCPUs (AMD EPYC).", "PBEsol single point, in our DFT code (80 atoms): 245 s on 16 vCPUs (AMD EPYC).", "RPBE single point, in our DFT code (80 atoms): 398 s on 16 vCPUs (Intel Xeon).", "r²SCAN transmission in our DFT code (360 atoms): 260 s on one H100.", "PBEsol transmission in our DFT code (360 atoms): 186 s on one H100.", "LAK transmission in our DFT code (360 atoms): 739 s on one H100."]}